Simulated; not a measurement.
{"formula": "PaV3O6", "space_group": "R3", "property": "band gap", "method": {"name": "HSE06, without phonons or spin–orbit coupling, but for the values that name the coupling", "program": "dft", "known_error": "In our tests on seven magnetic oxides of Ti or V, HSE06's gap was 0.9 to 2.2 eV wider than the measured one."}, "notes": ["HSE06 can hold up moments and open a false gap in a compound that is really a metal, as many with one d electron or a mixed valence are.", "That is with the moments along c, and is only an estimate, since a magnet's band edges may be other states in the two methods.", "Coordinates of k are in the reciprocal axes of the conventional cell.", "The remaining notes are on the crystal's structure and ground state.", "Few compounds of Pa have been made, so a missing competing phase is likelier than usual.", "r²SCAN+U can choose the wrong magnetic order, or give one to a crystal that really has none."], "values": {"band_gap_eV": 1.58, "gap_type": "direct", "valence_top_at": "zone-boundary point k = (0, 0, 1.5)", "conduction_bottom_at": "zone-boundary point k = (0, 0, 1.5)", "least_direct_gap_eV": 1.58, "band_gap_with_spin_orbit_eV": 1.57, "sizes_of_the_largest_moments_within_atomic_spheres_μB": {"V": 2.06}}, "structure": {"cell": {"a": 5.328, "c": 14.307}, "sites": [["Pa", "3a", 0, 0, 0], ["V", "3a", 0, 0, 0.2], ["V", "3a", 0, 0, 0.5068], ["V", "3a", 0, 0, 0.7008], ["O", "9b", 0.0502, 0.3654, 0.269], ["O", "9b", 0.0163, 0.6659, 0.772]], "relaxed_in": "r²SCAN+U (U = 1 eV on V)", "starting_structure": "a calculated one from the Alexandria database"}, "ground_state": {"method": "r²SCAN+U", "program": "dft", "energy_above_hull_meV_per_atom": 39, "band_gap_eV": 0.63, "band_gap_with_spin_orbit_eV": 0.63, "magnetic_order": "ferrimagnetic"}, "notes_on_the_results": {"notes": ["Both edges belong to the majority spin.", "The gap with spin–orbit coupling is HSE06's, less the 0.01 eV that the coupling takes from the gap in r²SCAN+U on this structure.", "The coupling changes the ground state's gap by at most a third, and on average narrows its direct gaps by under a third of the least one, so the bands are taken not to be inverted by it."]}, "run_times": {"this_property": ["HSE06 single point with band energies (10 atoms, 4×4×4 k-mesh, bands at 2 k-points, spin-polarised): 1.7 min on 16 vCPUs (AMD EPYC)."]}}